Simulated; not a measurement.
{"formula": "NiScAlO4", "space_group": "Imma", "property": "magnetic ordering temperature, exchange couplings and magnons", "method": {"name": "r²SCAN+U (U = 2.4 eV on Ni) fit to collinear orders' energies, with a classical Monte Carlo", "program": "The DFT code and UppASD 6.0.2", "known_error": "On oxides and fluorides with a U it was mostly too low, and came within a quarter of the measured ordering temperature for 7 of 9 in our first test but only 1 of 11 in a second, where it gave 0.1 to 2 times the measured one, and it was far too high for a ferromagnetic iodide."}, "notes": ["These values belong to the calculated collinear order, which may well not be the real one, and another order would have others.", "The couplings are from the energies of collinear orders, with the relaxed crystal held. 15 runs were made, in cells of up to 28 atoms. The k-meshes have 32 to 64 points.", "The model leaves out anisotropy, which can hold a collinear order against a small gain.", "The Curie–Weiss temperature is much rougher than an ordering temperature, and can have the wrong sign where couplings compete.", "A coupling's neighbours are the number of such pairs that an atom of its first site has, on average.", "With the same couplings, quantum spins S would have mean-field and Curie–Weiss temperatures (S + 1)/S times as large as these classical ones.", "With a U the couplings and magnons may still be too strong. Classical spins order too low, which can hide that in the temperature.", "The remaining notes are on the crystal's structure and ground state.", "In our tests on oxides of divalent Mn or Ni, the gap in r²SCAN with a U was mostly too narrow, by up to 1.8 eV.", "r²SCAN+U can choose the wrong magnetic order, or give one to a crystal that really has none."], "caution": "Some of these results are doubtful; see the notes after them.", "values": {"neel_temperature_K": 16, "mean_field_temperature_K": 29, "curie_weiss_temperature_K": -8.5, "model_keeps_the_order": false, "magnon_bandwidth_meV": null, "mean_spins_with_what_they_induce_μB": {"Ni": 2.0}, "chief_couplings": [{"pair": "Ni–Ni", "distance_Å": 2.92, "neighbours": 2, "spins": "parallel", "J_meV": 2.59}, {"pair": "Ni–Ni", "distance_Å": 5.12, "neighbours": 4, "spins": "opposed", "J_meV": 0.08}, {"pair": "Ni–Ni", "distance_Å": 5.85, "neighbours": 2, "spins": "parallel", "J_meV": -0.58}, {"pair": "Ni–Ni", "distance_Å": 5.9, "neighbours": 4, "spins": "opposed", "J_meV": -0.66}, {"pair": "Ni–Ni", "distance_Å": 5.9, "neighbours": 4, "spins": "opposed", "J_meV": -0.62}, {"pair": "Ni–Ni", "distance_Å": 6.02, "neighbours": 2, "spins": "parallel", "J_meV": -0.67}, {"pair": "Ni–Ni", "distance_Å": 6.69, "neighbours": 4, "spins": "parallel", "J_meV": -0.01}]}, "structure": {"cell": {"a": 5.846, "b": 6.02, "c": 8.288}, "sites": [["Ni", "4c", 0.25, 0.25, 0.25], ["Sc", "4a", 0, 0, 0], ["Al", "4e", 0, 0.25, 0.626], ["O", "8h", 0, 0.0015, 0.7474], ["O", "8i", 0.2487, 0.25, 0.999]], "relaxed_in": "r²SCAN+U (U = 2.4 eV on Ni)", "starting_structure": "a calculated one from the Alexandria database"}, "ground_state": {"method": "r²SCAN+U", "program": "dft", "energy_above_hull_meV_per_atom": 55, "magnetic_order": "antiferromagnetic"}, "notes_on_the_results": {"notes": ["They are fitted to E = −Σ J e·e over pairs of unit vectors, so a positive J favours parallel spins. There are 7 couplings, out to 6.7 Å, which take in those of longer bonds. The fit misses the energies by 0.00 meV per spin, where those energies span 10 meV per spin.", "All of one atom's couplings add up to: Ni +7.43 meV. In such a sum each counts as positive where it favours this order. In the model, parallel spins lie 4.8 meV per spin above this order, with the structure held.", "Cooled in UppASD, the model ends in a spiral or canted state, 0.03 meV per spin below this order. That gain is 0.7% of the cooled state's energy. In that state the Ni–Ni pairs at 5.90 Å that are opposed in this order have a mean cosine of −0.87, and the Ni–Ni pairs at 6.02 Å that are parallel in this order have a mean cosine of +0.50.", "In a classical Monte Carlo (UppASD) the cooled state orders at 16 K, against 29 K in mean field. That state isn't the collinear order that was calculated, but is nearly level with it and has no net moment either, so its temperatures are taken for the crystal's."]}, "run_times": {"this_property": ["r²SCAN+U single point, 5 runs (spin-polarised): from 13 s (14 atoms, 4×4×4 k-mesh) to 25 s (28 atoms, 36 k-points) on 4 vCPUs (AMD EPYC), summing to 97 s.", "r²SCAN+U single point, 10 runs (28 atoms, 32 k-points, spin-polarised): 9 to 14 s each on 16 vCPUs (AMD EPYC), summing to 1.8 min.", "UppASD, classical Heisenberg Monte Carlo temperature scan with the model's ground state (4 spins and 44 couplings per cell, supercells of some thousands of spins): 24 s on 16 vCPUs (AMD EPYC).", "Together these used 42 vCPU-minutes."]}}